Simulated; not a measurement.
{"material": "LaAl₀.₂₅Lu₀.₇₅O₃/LaAl₀.₅Y₀.₅O₃ on LaAl₀.₅Y₀.₅O₃(001)", "family": "junctions of perovskite oxides", "design": {"substrate": "LaAl0.5Y0.5O3", "face": "001", "first": "LaAl0.25Lu0.75O3", "second": "LaAl0.5Y0.5O3"}, "junction": "LaAl₀.₂₅Lu₀.₇₅O₃/LaAl₀.₅Y₀.₅O₃ on LaAl₀.₅Y₀.₅O₃(001)", "structure": "perovskite", "substrate": "LaAl₀.₅Y₀.₅O₃", "face": "(001)", "method": {"program": "dft", "version": "0.2.0 for most permittivities and relaxations of superlattices", "settings": "PAW at 520 eV. Each layer is relaxed in r²SCAN as a strained bulk crystal. Its band edges are those of a dielectric-dependent hybrid, which is PBE0 with its share of exact exchange set once to the inverse of the layer's electronic permittivity in r²SCAN. r²SCAN adds the shifts from a finer k-mesh and from spin–orbit coupling. The potentials at the atoms of an r²SCAN superlattice line up the two layers, whose middles are held while the interfaces relax, and the barriers are the mean of its two interfaces'."}, "check_against_measurements": {"summary": "The barrier for holes was compared with five measured junctions (Schafranek et al., 2011; Treske et al., 2015; Baniecki et al., 2017; Kim et al., 2019; Hoffmann et al., 2026), which are too few for a verdict. Two of the five are photoemission values that their authors think 0.3 and 0.4 eV too small, and two more junctions were left out since laboratories disagree. Its mean error was 0.58 eV in a value, more than the measured values' mean size of 0.34 eV, and 0.43 eV in a change between two junctions, which beats predicting no change (0.73 eV) only through one of the five. Two barriers calculated as 1.1 eV were measured as 0.16 and 0.30 eV, and one calculated as −0.54 eV as 0.15 eV. HSE06, which hadn't been chosen beforehand, did better on the same five, with 0.37 eV in a value and 0.16 eV in a change. The barrier for electrons did worse than predicting no change, with a mean error of 1.2 eV on six junctions, whose values were derived from valence offsets and gaps, or from tunnelling fits that their authors call underestimates (Kim et al., 2017 and 2019; Cho et al., 2021). Alloys and the gaps are unchecked.", "properties": {"barrier for holes": {"bar": "missed, with too few cases, an error in a change of 0.43 eV, against a bar of 0.35 and 0.73 for predicting no change, and an error in a value of 0.58 eV, against a bar of 0.17", "least_change_taken_as_resolved": "0.75 eV"}}, "failed": {"barrier for electrons": "an error in a change of 0.83 eV, against a bar of 0.13 and 0.27 for predicting no change"}}, "warnings": "An alloy is one small ordered cell, the interfaces are undoped, and the atoms don't vibrate. Whether a layer could be grown, or would relax its strain, separate or take another structure, is untested. Each bulk layer keeps a centre of inversion, so a ferroelectric is calculated unpolarised. The superlattice's free planes can polarise. In five junctions with a titanate, barring their moves in the plane changed the r²SCAN line-up by up to 0.05 eV. Relaxed in the DFT code's r²SCAN, eleven alloys' lattice constants lay from 0.1% below to 0.8% above the interpolated ones, so an alloy's strains can be out by that much. Two B cations in equal amounts are in rock-salt order, whose gap may be far from a random alloy's. The layers share an AO plane at one interface and a BO₂ plane at the other, and the barriers are the mean of the two. Those planes leave no charge even where the cations' valences differ, so any electron gas is left out.", "definitions": "The barrier for electrons is the second layer's conduction edge less the first's, and that for holes is the first's valence edge less the second's. Of the four methods, the last is the result, and the only one that the check against measurements speaks of. The substrate only sets the lattice in the plane. Strain is positive under tension, against a lattice that in an alloy is interpolated linearly between calculated ones.", "barriers_from_the_first_layer_into_the_second_eV": {"r²SCAN": {"electrons": -0.122, "holes": 0.615}, "HSE06": {"electrons": -0.179, "holes": 0.273}, "dielectric-dependent hybrid": {"electrons": -0.164, "holes": 0.303}, "that hybrid with spin–orbit coupling": {"electrons": -0.17, "holes": 0.516}}, "calculated_alignment": "staggered (type II)", "layers": [{"material": "LaAl₀.₂₅Lu₀.₇₅O₃", "is_an_ordered_model_of_an_alloy": true, "strains_along_the_cell_vectors_in_the_plane_percent": [-1.64, -1.64], "principal_strains_in_the_plane_percent": [-1.64, -1.64], "strain_along_the_growth_percent": 2.58, "mean_bonds_A": {"Al–O": 1.972, "Lu–O": 2.18}, "warning": "The spin–orbit shift of a valence edge with Lu 4f in it is r²SCAN's, and is too large. In LaLuO₃ the DFT code gives 0.21 eV in r²SCAN, and 0.04 eV in the hybrid itself.", "mean_B_O_B_angles_degrees": {"in the plane": 146.3, "across the plane": 148.1}, "electronic_permittivity_r2scan": 4.4, "share_of_exact_exchange": 0.227, "orbitals_of_the_edges_r2scan": {"valence": {"O 2p": 0.639, "Lu 5p": 0.009, "Lu 4f": 0.326, "La 5d": 0.016, "La 4f": 0.006}, "conduction": {"O 2s": 0.006, "O 2p": 0.036, "Lu 5d": 0.234, "La 5d": 0.212, "La 4f": 0.506}}, "gap_eV": {"r²SCAN": 4.377, "HSE06": 6.07, "dielectric-dependent hybrid": 6.581, "that hybrid with spin–orbit coupling": 6.368}, "structure_before_relaxing_A": {"symbols": ["O", "O", "O", "O", "O", "O", "O", "O", "O", "O", "O", "O", "Al", "Lu", "Lu", "Lu", "La", "La", "La", "La"], "cell": [[5.682, 0.0, 0.0], [0.0, 5.682, 0.0], [0.0, 0.0, 8.251687]], "positions": [[1.27845, 1.56255, -0.20629], [4.11945, 1.27845, 0.20629], [1.56255, 4.40355, -0.20629], [4.40355, 4.11945, 0.20629], [0.284103, 0.0, 2.062922], [2.556897, 2.841, 2.062922], [1.27845, 1.56255, 4.332133], [4.11945, 1.27845, 3.919553], [1.56255, 4.40355, 4.332133], [4.40355, 4.11945, 3.919553], [-0.284103, 0.0, 6.188765], [3.125103, 2.841, 6.188765], [0.0, 0.0, 0.0], [2.841, 2.841, 0.0], [0.0, 0.0, 4.125843], [2.841, 2.841, 4.125843], [2.841, 0.0, 2.062922], [0.0, 2.841, 2.062922], [2.841, 0.0, 6.188765], [0.0, 2.841, 6.188765]]}, "structure_after_relaxing_A": {"symbols": ["O", "O", "O", "O", "O", "O", "O", "O", "O", "O", "O", "O", "Al", "Lu", "Lu", "Lu", "La", "La", "La", "La"], "cell": [[5.682, 0.0, 0.0], [0.0, 5.682, 0.0], [0.060665, -0.017334, 8.380572]], "positions": [[1.179725, 1.516992, 7.986869], [4.177722, 1.135791, 0.394497], [1.564943, 4.528875, 7.986076], [4.56294, 4.147673, 0.393703], [0.576913, 0.164795, 1.961126], [2.276321, 3.025745, 2.081404], [1.105627, 1.753365, 4.733148], [3.949006, 1.068351, 3.625292], [1.793659, 4.596315, 4.75528], [4.637038, 3.911301, 3.647424], [5.165752, -0.182129, 6.419446], [3.466344, 2.638921, 6.299168], [0.0, -0.0, 0.0], [2.841, 2.841, 0.0], [0.030332, -0.008667, 4.190286], [2.871332, 2.832333, 4.190286], [2.932318, -0.206862, 1.996178], [-0.045739, 2.598101, 1.990184], [2.810347, 0.189528, 6.384394], [0.106404, 3.066564, 6.390388]]}}, {"material": "LaAl₀.₅Y₀.₅O₃", "is_an_ordered_model_of_an_alloy": true, "strains_along_the_cell_vectors_in_the_plane_percent": [0.0, 0.0], "principal_strains_in_the_plane_percent": [0.0, 0.0], "strain_along_the_growth_percent": 0.64, "mean_bonds_A": {"Al–O": 1.939, "Y–O": 2.225}, "mean_B_O_B_angles_degrees": {"in the plane": 151.0, "across the plane": 149.4}, "electronic_permittivity_r2scan": 4.36, "share_of_exact_exchange": 0.229, "orbitals_of_the_edges_r2scan": {"valence": {"O 2p": 0.945, "La 5p": 0.025, "La 5d": 0.02, "La 4f": 0.007}, "conduction": {"O 2s": 0.015, "O 2p": 0.042, "Al 3p": 0.011, "Y 4d": 0.195, "La 5d": 0.215, "La 4f": 0.52}}, "gap_eV": {"r²SCAN": 4.87, "HSE06": 6.164, "dielectric-dependent hybrid": 6.72, "that hybrid with spin–orbit coupling": 6.715}, "structure_before_relaxing_A": {"symbols": ["O", "O", "O", "O", "O", "O", "O", "O", "O", "O", "O", "O", "Al", "Y", "Y", "Al", "La", "La", "La", "La"], "cell": [[5.682, 0.0, 0.0], [0.0, 5.682, 0.0], [0.0, 0.0, 8.035]], "positions": [[1.27845, 1.56255, -0.200889], [4.11945, 1.27845, 0.200889], [1.56255, 4.40355, -0.200889], [4.40355, 4.11945, 0.200889], [0.28408, 0.0, 2.00875], [2.55692, 2.841, 2.00875], [1.27845, 1.56255, 4.218389], [4.11945, 1.27845, 3.816611], [1.56255, 4.40355, 4.218389], [4.40355, 4.11945, 3.816611], [-0.28408, 0.0, 6.02625], [3.12508, 2.841, 6.02625], [0.0, 0.0, 0.0], [2.841, 2.841, 0.0], [0.0, 0.0, 4.0175], [2.841, 2.841, 4.0175], [2.841, 0.0, 2.00875], [0.0, 2.841, 2.00875], [2.841, 0.0, 6.02625], [0.0, 2.841, 6.02625]]}, "structure_after_relaxing_A": {"symbols": ["O", "O", "O", "O", "O", "O", "O", "O", "O", "O", "O", "O", "Al", "Y", "Y", "Al", "La", "La", "La", "La"], "cell": [[5.682, 0.0, 0.0], [0.0, 5.682, 0.0], [0.118556, 0.0, 8.086166]], "positions": [[1.193443, 1.559002, 7.672832], [4.166376, 1.106721, 0.404874], [1.63418, 4.575279, 7.681292], [4.607113, 4.122998, 0.413333], [0.559609, 0.141119, 1.871269], [2.340669, 2.982119, 2.171814], [1.384654, 1.734279, 4.447956], [3.975165, 1.281998, 3.629749], [1.825391, 4.400002, 4.456416], [4.415902, 3.947721, 3.638209], [5.240947, -0.141119, 6.214897], [3.459887, 2.699881, 5.914352], [-0.0, 0.0, -0.0], [2.841, 2.841, 0.0], [0.059278, 0.0, 4.043083], [2.900278, 2.841, 4.043083], [2.93292, -0.202422, 2.039759], [-0.032642, 2.638578, 2.003324], [2.867636, 0.202422, 6.046407], [0.151198, 3.043422, 6.082842]]}}], "superlattice": {"thicknesses_A": {"LaAl₀.₂₅Lu₀.₇₅O₃": 23.0, "LaAl₀.₅Y₀.₅O₃": 26.3}, "atoms_held": [1, 3, 6, 8, 11, 14, 17, 20, 23, 26, 29, 31, 34, 36, 39, 42, 45, 48, 51, 53, 56, 59, 63, 66, 70, 73, 76, 79, 82, 85, 89, 92, 95, 98, 102, 105, 108, 111, 115, 118], "structure_before_relaxing_A": {"symbols": ["O", "O", "O", "O", "O", "O", "O", "O", "O", "O", "O", "O", "O", "O", "O", "O", "O", "O", "O", "O", "O", "O", "O", "O", "O", "O", "O", "O", "O", "O", "O", "O", "O", "Al", "Al", "Al", "Lu", "Lu", "Lu", "Lu", "Lu", "Lu", "Lu", "Lu", "La", "La", "La", "La", "La", "La", "La", "La", "La", "La", "La", "O", "O", "O", "O", "O", "O", "O", "O", "O", "O", "O", "O", "O", "O", "O", "O", "O", "O", "O", "O", "O", "O", "O", "O", "O", "O", "O", "O", "O", "O", "O", "O", "O", "O", "O", "O", "O", "O", "O", "Al", "Al", "Al", "Y", "Y", "Y", "Y", "Y", "Y", "Y", "Al", "Al", "Al", "La", "La", "La", "La", "La", "La", "La", "La", "La", "La", "La", "La", "La"], "cell": [[5.682, 0.0, 0.0], [0.0, 5.682, 0.0], [0.552136, -0.047668, 49.326612]], "positions": [[1.671196, 1.486658, 48.932909], [1.179725, 1.516992, 7.986869], [1.24039, 1.499658, 16.367441], [4.238387, 1.118457, 8.775069], [4.299052, 1.101123, 17.155641], [2.056414, 4.498541, 48.932116], [1.564943, 4.528875, 7.986076], [1.625608, 4.511541, 16.366648], [4.623605, 4.130339, 8.774275], [4.68427, 4.113005, 17.154847], [0.576913, 0.164795, 1.961126], [0.637578, 0.147461, 10.341698], [0.698243, 0.130127, 18.72227], [2.276321, 3.025745, 2.081404], [2.336986, 3.008411, 10.461976], [2.397651, 2.991077, 18.842548], [1.105627, 1.753365, 4.733148], [1.166292, 1.736031, 13.11372], [1.226957, 1.718697, 21.494292], [3.949006, 1.068351, 3.625292], [4.009671, 1.051017, 12.005864], [4.070336, 1.033683, 20.386436], [1.793659, 4.596315, 4.75528], [1.854324, 4.578981, 13.135852], [1.914989, 4.561647, 21.516424], [4.637038, 3.911301, 3.647424], [4.697703, 3.893967, 12.027996], [4.758368, 3.876633, 20.408568], [5.165752, 5.499871, 6.419446], [5.226417, 5.482537, 14.800018], [3.466344, 2.638921, 6.299168], [3.527009, 2.621587, 14.67974], [3.587674, 2.604253, 23.060312], [0.0, 0.0, -0.0], [5.742665, 5.664666, 8.380572], [5.80333, 5.647332, 16.761144], [2.901665, 2.823666, 8.380572], [2.96233, 2.806332, 16.761144], [5.712332, 5.673333, 4.190286], [5.772997, 5.655999, 12.570858], [5.833662, 5.638665, 20.95143], [2.871332, 2.832333, 4.190286], [2.931997, 2.814999, 12.570858], [2.992662, 2.797665, 20.95143], [2.932318, 5.475138, 1.996178], [2.992983, 5.457804, 10.37675], [3.053648, 5.44047, 18.757322], [5.636261, 2.598101, 1.990184], [5.696926, 2.580767, 10.370756], [5.757591, 2.563433, 18.751328], [2.810347, 0.189528, 6.384394], [2.871012, 0.172194, 14.764966], [0.106404, 3.066564, 6.390388], [0.167069, 3.04923, 14.77096], [5.909734, 3.031896, 23.151532], [1.271355, 1.511334, 24.654781], [1.389911, 1.511334, 32.740947], [1.508467, 1.511334, 40.827113], [4.362844, 1.059053, 25.472989], [4.4814, 1.059053, 33.559155], [4.599956, 1.059053, 41.645321], [4.166376, 1.106721, 0.404874], [1.712092, 4.52761, 24.663241], [1.830648, 4.52761, 32.749407], [1.949204, 4.52761, 40.835573], [4.803581, 4.075329, 25.481448], [4.922137, 4.075329, 33.567614], [5.040693, 4.075329, 41.65378], [4.607113, 4.122998, 0.413333], [0.756077, 0.093451, 26.939384], [0.874633, 0.093451, 35.02555], [0.993189, 0.093451, 43.111716], [2.537137, 2.93445, 27.239929], [2.655693, 2.93445, 35.326095], [2.774249, 2.934451, 43.412261], [1.581122, 1.68661, 29.516071], [1.699678, 1.68661, 37.602237], [1.818234, 1.68661, 45.688403], [4.171633, 1.23433, 28.697864], [4.290189, 1.23433, 36.78403], [4.408745, 1.23433, 44.870196], [2.021859, 4.352333, 29.524531], [2.140415, 4.352333, 37.610697], [2.258971, 4.352333, 45.696863], [4.61237, 3.900052, 28.706324], [4.730926, 3.900052, 36.79249], [4.849482, 3.900052, 44.878656], [5.318859, 5.493213, 23.196846], [5.437415, 5.493213, 31.283012], [5.555971, 5.493213, 39.369178], [5.674527, 5.493213, 47.455344], [3.656355, 2.652213, 30.982467], [3.774911, 2.652213, 39.068633], [3.893467, 2.652213, 47.154799], [5.878468, 5.634332, 25.068115], [5.997024, 5.634332, 33.154281], [6.11558, 5.634332, 41.240447], [3.037468, 2.793332, 25.068115], [3.156024, 2.793332, 33.154281], [3.27458, 2.793332, 41.240447], [2.841, 2.841, 0.0], [5.937746, 5.634332, 29.111198], [6.056302, 5.634332, 37.197364], [6.174858, 5.634332, 45.28353], [3.096746, 2.793332, 29.111198], [3.215302, 2.793332, 37.197364], [3.333858, 2.793332, 45.28353], [3.129388, 5.43191, 27.107874], [3.247944, 5.43191, 35.19404], [3.3665, 5.43191, 43.280206], [5.845826, 2.59091, 27.071439], [5.964382, 2.59091, 35.157605], [6.082938, 2.59091, 43.243771], [2.945548, 0.154754, 23.028356], [3.064104, 0.154754, 31.114522], [3.18266, 0.154754, 39.200688], [3.301216, 0.154754, 47.286854], [6.029666, 2.995754, 31.150957], [0.466222, 2.995754, 39.237123], [0.584778, 2.995754, 47.323289]]}, "structure_after_relaxing_A": {"symbols": ["O", "O", "O", "O", "O", "O", "O", "O", "O", "O", "O", "O", "O", "O", "O", "O", "O", "O", "O", "O", "O", "O", "O", "O", "O", "O", "O", "O", "O", "O", "O", "O", "O", "Al", "Al", "Al", "Lu", "Lu", "Lu", "Lu", "Lu", "Lu", "Lu", "Lu", "La", "La", "La", "La", "La", "La", "La", "La", "La", "La", "La", "O", "O", "O", "O", "O", "O", "O", "O", "O", "O", "O", "O", "O", "O", "O", "O", "O", "O", "O", "O", "O", "O", "O", "O", "O", "O", "O", "O", "O", "O", "O", "O", "O", "O", "O", "O", "O", "O", "O", "Al", "Al", "Al", "Y", "Y", "Y", "Y", "Y", "Y", "Y", "Al", "Al", "Al", "La", "La", "La", "La", "La", "La", "La", "La", "La", "La", "La", "La", "La"], "cell": [[5.682, 0.0, 0.0], [0.0, 5.682, 0.0], [0.552136, -0.047668, 49.326612]], "positions": [[1.637565, 1.489759, 48.903792], [1.179725, 1.516992, 7.986869], [1.241911, 1.499643, 16.358563], [4.238387, 1.118457, 8.775069], [4.298041, 1.102441, 17.140578], [2.062447, 4.528247, 48.900161], [1.564943, 4.528875, 7.986076], [1.624731, 4.510373, 16.358145], [4.623605, 4.130339, 8.774275], [4.681594, 4.113831, 17.141872], [0.596983, 0.169325, 1.967345], [0.637578, 0.147461, 10.341698], [0.696107, 0.12945, 18.69612], [2.260753, 3.037625, 2.094748], [2.336986, 3.008411, 10.461976], [2.395506, 2.996405, 18.821972], [1.107919, 1.750239, 4.742034], [1.166292, 1.736031, 13.11372], [1.236546, 1.71835, 21.452518], [3.957812, 1.074263, 3.621578], [4.009671, 1.051017, 12.005864], [4.076394, 1.040547, 20.349148], [1.791047, 4.591496, 4.769493], [1.854324, 4.578981, 13.135852], [1.917822, 4.566001, 21.478236], [4.628847, 3.919063, 3.648633], [4.697703, 3.893967, 12.027996], [4.763571, 3.88025, 20.381699], [5.165974, 5.500411, 6.422502], [5.226417, 5.482537, 14.800018], [3.469053, 2.637016, 6.301783], [3.527009, 2.621587, 14.67974], [3.610444, 2.595459, 23.008102], [0.006319, -0.010684, 0.000841], [5.742665, 5.664666, 8.380572], [5.80228, 5.647118, 16.749427], [2.901665, 2.823666, 8.380572], [2.962893, 2.806719, 16.749863], [5.717273, 5.671325, 4.194701], [5.772997, 5.655999, 12.570858], [5.832895, 5.643855, 20.917062], [2.869355, 2.831297, 4.195388], [2.931997, 2.814999, 12.570858], [2.998449, 2.801595, 20.91681], [2.943253, 5.465543, 2.003752], [2.992983, 5.457804, 10.37675], [3.04956, 5.441099, 18.734333], [5.634059, 2.585695, 2.005359], [5.696926, 2.580767, 10.370756], [5.759559, 2.56294, 18.729281], [2.812384, 0.189748, 6.389925], [2.871012, 0.172194, 14.764966], [0.107105, 3.06743, 6.394999], [0.167069, 3.04923, 14.77096], [5.915083, 3.04908, 23.09577], [1.261085, 1.510654, 24.691174], [1.389911, 1.511334, 32.740947], [1.507049, 1.511301, 40.825087], [4.361257, 1.057182, 25.518053], [4.4814, 1.059053, 33.559155], [4.596875, 1.057254, 41.639346], [4.177668, 1.107612, 0.395449], [1.696478, 4.52556, 24.700803], [1.830648, 4.52761, 32.749407], [1.949509, 4.528185, 40.833702], [4.786784, 4.094632, 25.513393], [4.922137, 4.075329, 33.567614], [5.040048, 4.073364, 41.647922], [4.611676, 4.122794, 0.404181], [0.75715, 0.096419, 26.966647], [0.874633, 0.093451, 35.02555], [0.989431, 0.092296, 43.105211], [2.534461, 2.930644, 27.280584], [2.655693, 2.93445, 35.326095], [2.770071, 2.931862, 43.404776], [1.582621, 1.684487, 29.535351], [1.699678, 1.68661, 37.602237], [1.812453, 1.68538, 45.67855], [4.175027, 1.236992, 28.723256], [4.290189, 1.23433, 36.78403], [4.403131, 1.231842, 44.859196], [2.021229, 4.353003, 29.543659], [2.140415, 4.352333, 37.610697], [2.2517, 4.348798, 45.684985], [4.612943, 3.901065, 28.730014], [4.730926, 3.900052, 36.79249], [4.843779, 3.899608, 44.866942], [5.279303, 5.465497, 23.137164], [5.436638, 5.494077, 31.295065], [5.555971, 5.493213, 39.369178], [5.667293, 5.487716, 47.44463], [3.656216, 2.654749, 30.993423], [3.774911, 2.652213, 39.068633], [3.890986, 2.653309, 47.134321], [5.865934, 5.643589, 25.09213], [5.997024, 5.634332, 33.154281], [6.113847, 5.633585, 41.237092], [3.030095, 2.791707, 25.128411], [3.156024, 2.793332, 33.154281], [3.273736, 2.792456, 41.236563], [2.840309, 2.841253, -0.032442], [5.939029, 5.634997, 29.130395], [6.056302, 5.634332, 37.197364], [6.168686, 5.632353, 45.275784], [3.096911, 2.793744, 29.136387], [3.215302, 2.793332, 37.197364], [3.329072, 2.79141, 45.270092], [3.125726, 5.435036, 27.144708], [3.247944, 5.43191, 35.19404], [3.361317, 5.430528, 43.270825], [5.841833, 2.591451, 27.096944], [5.964382, 2.59091, 35.157605], [6.08059, 2.589163, 43.23848], [2.929658, 0.168844, 23.097281], [3.066235, 0.155441, 31.127629], [3.18266, 0.154754, 39.200688], [3.297205, 0.15057, 47.268285], [6.028516, 2.99717, 31.160263], [0.466222, 2.995754, 39.237123], [0.583371, 2.993933, 47.316949]]}}, "run_times": ["r²SCAN relaxation of a strained layer in the DFT code, 4 runs (20 atoms): 41 to 123 s each on 16 vCPUs (AMD EPYC, Intel Xeon).", "r²SCAN bands and permittivity of a strained layer in the DFT code, 2 runs (20 atoms): 86 to 258 s each on 16 vCPUs (AMD EPYC, Intel Xeon).", "r²SCAN, HSE06, dielectric-dependent hybrid and spin–orbit levels of a strained layer in the DFT code, 2 runs (20 atoms): 128 to 337 s each on 16 vCPUs (AMD EPYC, Intel Xeon).", "r²SCAN relaxation of the superlattice (120 atoms): 240 s on 16 vCPUs (Intel Xeon)."]}